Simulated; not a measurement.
{"formula": "Y6ZnSe3S2", "space_group": "C2/m", "property": "relaxed structure and formation energy", "method": {"name": "r²SCAN", "program": "dft", "known_error": "On compounds other than oxides and halides in our tests, it missed measured formation enthalpies by 0.06 eV per atom and volumes by 1.6% on average. Its competing phases and elements may have used one too. Put on one zero, their energies agreed within 0.13 meV per atom in nine of ten, but about one magnetic run in fifty ended in another state."}, "notes": ["A learned potential took the relaxation's first steps, and DFT finished it. No distortion of lower symmetry was looked for, except any that an order of spins or orbitals brings, so the crystal may be unstable against one.", "The hull is built from a list of measured and predicted phases of these elements, in the same method. Most of those were relaxed by a learned potential and then loosely by DFT, which in a few left the potential's cell as it was.", "In our tests the cohesive energies of 22 transition metals missed by 0.4 eV per atom on average, and a compound carries its elements' errors in proportion.", "The states at the Fermi level are averaged over about 0.1 eV.", "A label such as Y1 counts that element's sites, in the structure's order.", "Our list of phases has no other structure of this formula, so none was compared."], "values": {"formation_energy_eV_per_atom": -1.86, "energy_above_hull_meV_per_atom": 0, "cohesive_energy_eV_per_atom": 5.17, "band_gap_eV": 0.0, "states_at_fermi_level_per_eV_per_atom": 0.32, "unenhanced_sommerfeld_coefficient_mJ_per_K2_per_mol_of_atoms": 0.76, "density_g_per_cm3": 5.34, "volume_Å3_per_atom": 23.3, "magnetic_order": "none", "dimensions_of_bonding": 3, "is_polar": false, "nearest_neighbours_Å": {"Y–Zn": 2.78, "Y–S": 2.8, "Y–Se": 2.91}, "neighbours": {"Y1": "1 Zn at 2.78 Å, 2 S at 2.80 Å and 3 Se at 2.93 Å", "Y2": "1 Zn at 2.78 Å, 2 S at 2.81 Å and 3 Se at 2.91 Å", "Zn": "6 Y at 2.78 Å [octahedron]", "Se1": "6 Y (4 at 2.91 and 2 at 2.93 Å)", "Se2": "6 Y (4 at 2.91 and 2 at 2.93 Å)", "S": "6 Y (2 at 2.80 and 4 at 2.81 Å)"}, "shortest_distances_of_other_pairs_Å": {"Y–Y": 3.88}, "lowest_mixture_of_other_formulas": [{"formula": "Y6ZnSe5", "space_group": "C2/m", "share_of_atoms": 0.6, "formation_energy_eV_per_atom": -1.788, "structure_is_from": "Alexandria"}, {"formula": "Y6ZnS5", "space_group": "C2/m", "share_of_atoms": 0.4, "formation_energy_eV_per_atom": -1.964, "structure_is_from": "Alexandria"}], "energy_above_that_mixture_meV_per_atom": -2}, "structure": {"cell": {"a": 6.975, "b": 12.052, "c": 7.043, "beta": 109.17}, "sites": [["Y", "4i", 0.2527, 0, 0.7654], ["Y", "8j", 0.2434, 0.1655, 0.2348], ["Zn", "2a", 0, 0, 0], ["Se", "2d", 0, 0.5, 0.5], ["Se", "4h", 0, 0.1688, 0.5], ["S", "4g", 0, 0.334, 0]], "relaxed_in": "r²SCAN", "before_relaxation": {"source": "a calculated one from the Alexandria database", "space_group": "C2/m", "cell": {"a": 6.987, "b": 12.087, "c": 7.059, "beta": 109.21}, "sites": [["Y", "4i", 0.2563, 0, 0.7655], ["Y", "8j", 0.2454, 0.1674, 0.2357], ["Zn", "2a", 0, 0, 0], ["Se", "2d", 0, 0.5, 0.5], ["Se", "4h", 0, 0.1674, 0.5], ["S", "4g", 0, 0.3338, 0]]}}, "notes_on_the_results": {"notes": ["Through its 3 Se and 2 S, each Y shares edges with 8 Y, and corners with 9 Y (Y–S/Se–Y 86 to 180°). That count leaves out Zn.", "The formation energy is relative to hcp Y (ferromagnetic in r²SCAN, unlike the real metal; the moments lower that metal by about 40 meV per Y atom), hcp Zn, trigonal Se and orthorhombic S₈.", "No lower state came from starting with parallel spins."]}, "run_times": {"relaxation_and_ground_state": ["The learned potential PET-MAD, first guess at the structure, which DFT may not use (12 atoms): 17 s on 4 vCPUs (AMD EPYC).", "r²SCAN single point, 2 runs (12 atoms): 18 s (5×5×5 k-mesh, light settings) and 28 s (32 k-points, spin-polarised) on 4 vCPUs (AMD EPYC).", "r²SCAN single point, 3 runs (12 atoms): from 10 s to 10 s (both of those: 5×5×5 k-mesh, spin-polarised, light settings) on 16 vCPUs (AMD EPYC), summing to 30 s.", "r²SCAN relaxation, 2 runs (12 atoms): 15 s (135 k-points, 5 steps) and 24 s (288 k-points, 4 steps) on 16 vCPUs (AMD EPYC).", "r²SCAN single point with band energies (12 atoms, 180 k-points, bands at 230 k-points): 24 s on 16 vCPUs (AMD EPYC).", "Together these used 29 vCPU-minutes."]}}